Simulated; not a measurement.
{"formula": "TaMoGa", "space_group": "I4mm", "property": "optical response and colour of a metal", "method": {"name": "r²SCAN", "program": "dft", "known_error": "In our tests on 21 metals, its reflectance near 633 nm missed the measured one by 4 percentage points in the median, but by 19 to 28 in copper, TiN and AuAl₂, and in an earlier test by 38 in VN."}, "notes": ["The spectrum is that of independent particles, without local fields or spin–orbit coupling. The free electrons' damping isn't calculated, but taken as 0.1 eV. The transitions between bands are smeared by 0.1 eV, and their lifetimes, which would smooth peaks and dips, are left out.", "A reflectance is a flat surface's at normal incidence, and the colour is that of its mirror reflection in daylight. They and ε are means over polarisations. The film is free-standing and has that mean ε, and the sunlight is AM1.5G. The sphere is far smaller than the wavelength, and a value for a range is a mean over photon energy. The dip is the lowest clear local minimum from 390 to 750 nm, and its place is only rough.", "The lowest plasmon is taken as the first energy at which ε₁ rises through zero with an ε₂ under 2, or under 5 if that zero is sharp. The strongest peak of energy loss can lie far higher. Over 8 eV ε₁ often grazes zero, so the plasmon can be many eV wide, and another zero could have counted. Its energy hasn't been tested against measurement."], "structure": {"cell": {"a": 3.362, "c": 8.577}, "sites": [["Ta", "2a", 0, 0, 0], ["Mo", "2a", 0, 0, 0.3392], ["Ga", "2a", 0, 0, 0.6738]], "relaxed_in": "r²SCAN", "starting_structure": "a calculated one from the Alexandria database"}, "values": {"unscreened_plasma_energy_of_free_electrons_eV": 2.92, "least_unscreened_plasma_energy_over_polarisations_eV": 2.69, "polarisation_of_plasmon_and_onset": "along c", "lowest_plasmon_eV": 20.53, "interband_onset_eV": 0.31, "reflectance_percent": {"450 nm": 52, "550 nm": 52, "633 nm": 54, "650 nm": 54}, "permittivity_at_633_nm": {"ε1": 11, "ε2": 26}, "dip_in_reflectance": {"wavelength_nm": 420, "reflectance_percent": 51}, "interband_ε2": {"0.5 eV": 11, "0.75 eV": 22, "1 eV": 30, "1.25 eV": 34, "1.5 eV": 31, "2 eV": 26, "3 eV": 22, "5 eV": 14}, "colour_CIELAB": {"L*": 77, "a*": 1, "b*": 0, "C*": 1}, "sunlight_absorbed_by_an_opaque_piece_percent": 46, "daylight_through_a_10_nm_film_percent": 18, "width_of_hyperbolic_range_eV": 0.0, "absorption_of_a_small_sphere_in_water_um2_per_um3": {"400 to 700 nm": 8.7, "700 to 1350 nm": 3.1}, "mean_interband_ε2_from_800_to_2500_nm": 27}, "ground_state": {"method": "r²SCAN", "program": "dft", "energy_above_hull_meV_per_atom": 76, "magnetic_order": "none"}, "notes_on_the_results": {"notes": ["The free electrons' plasma energy is 2.92 eV (2.7 across c and 3.3 along c). The plasmon is given for light polarised along c, where the crystal conducts best. That polarisation's ε₁ first rises through zero at 0.46 eV, but with an ε₂ of 22 that is too damped to count as a plasmon. The lowest zero that is sharp, or has little loss, is the plasmon at 20.53 eV.", "Up to 8 eV, the mean ε₂ of the transitions between bands has a local peak of 35 at 1.2 eV. For light polarised along c, the ε₂ of the transitions between bands first reaches 1 at 0.31 eV. A clear window, in which it stays under 1 just above the plasmon, is looked for only where the plasmon lies under 5 eV.", "At 633 nm, depending on the polarisation, it reflects 55% across c and 50% along c, a contrast of 5 points.", "The absorption of a small sphere of it in water has no strong, clear peak between 0.5 and 5 eV, but rises to 37 μm² per μm³ by 5 eV. The sphere's plasmon needs ε₁ near −3.5 and a small ε₂.", "From 0.37 eV to 0.46 eV, ε₁ is negative for one polarisation and positive for another, and that is the widest of several such stretches. But to count as hyperbolic it has to be larger in size than ε₂ in both, and no such range is 0.05 eV wide. Within that stretch it comes nearest at 0.40 eV, where ε is 8.7 + 15i across c and −15 + 22i along c."]}, "run_times": {"this_property": ["r²SCAN single point with independent-particle optics (3 atoms, 1,200 k-points, 300-point k-mesh for the optics, 47 bands, k·p interpolation between the k-points): 23 s on 4 vCPUs (AMD EPYC)."]}}